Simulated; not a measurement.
{"formula": "Ca4CuAuN2", "space_group": "Amm2", "property": "optical response and colour of a metal", "method": {"name": "r²SCAN", "program": "dft", "known_error": "In our tests on 21 metals, its reflectance near 633 nm missed the measured one by 4 percentage points in the median, but by 19 to 28 in copper, TiN and AuAl₂, and in an earlier test by 38 in VN."}, "notes": ["The spectrum is that of independent particles, without local fields or spin–orbit coupling. The free electrons' damping isn't calculated, but taken as 0.1 eV. The transitions between bands are smeared by 0.1 eV, and their lifetimes, which would smooth peaks and dips, are left out.", "A reflectance is a flat surface's at normal incidence, and the colour is that of its mirror reflection in daylight. They and ε are means over polarisations. The film is free-standing and has that mean ε, and the sunlight is AM1.5G. The sphere is far smaller than the wavelength, and a value for a range is a mean over photon energy. The dip is the lowest clear local minimum from 390 to 750 nm, and its place is only rough."], "caution": "Some of these results are doubtful; see the notes after them.", "structure": {"cell": {"a": 4.809, "b": 3.563, "c": 18.093}, "sites": [["Ca", "2a", 0, 0, 0], ["Ca", "2a", 0, 0, 0.1804], ["Ca", "2b", 0.5, 0, 0.388], ["Ca", "2b", 0.5, 0, 0.5678], ["Cu", "2a", 0, 0, 0.8152], ["Au", "2b", 0.5, 0, 0.7517], ["N", "2a", 0, 0, 0.5916], ["N", "2b", 0.5, 0, 0.976]], "relaxed_in": "r²SCAN", "starting_structure": "a calculated one from the Open Quantum Materials Database"}, "values": {"unscreened_plasma_energy_of_free_electrons_eV": null, "polarisation_of_plasmon_and_onset": "none, as they are those of the mean ε", "lowest_plasmon_eV": null, "interband_onset_eV": null, "reflectance_percent": {"450 nm": 45, "550 nm": 40, "633 nm": 46, "650 nm": 47}, "permittivity_at_633_nm": {"ε1": 0.67, "ε2": 13}, "dip_in_reflectance": {"wavelength_nm": 540, "reflectance_percent": 40}, "interband_ε2": {"0.5 eV": 9.8, "0.75 eV": 1.7, "1 eV": 3.0, "1.25 eV": 11, "1.5 eV": 20, "2 eV": 12, "3 eV": 6.4, "5 eV": 3.3}, "colour_CIELAB": {"L*": 71, "a*": 5, "b*": -3, "C*": 5}, "sunlight_absorbed_by_an_opaque_piece_percent": 56, "daylight_through_a_10_nm_film_percent": 41, "width_of_hyperbolic_range_eV": 0.77, "absorption_of_a_small_sphere_in_water_um2_per_um3": {"400 to 700 nm": 23, "700 to 1350 nm": 6.5}, "mean_interband_ε2_from_800_to_2500_nm": 8.0}, "ground_state": {"method": "r²SCAN", "program": "dft", "energy_above_hull_meV_per_atom": 56, "magnetic_order": "none"}, "notes_on_the_results": {"notes": ["In this method it is a semimetal, whose few free carriers depend on how the Fermi level is smeared. Their plasma energy comes out about 1.5 eV (1.8 along a, 1.8 along b and 0.1 along c), which is too rough to count as a value, and the plasmon gets none either.", "Up to 8 eV, the mean ε₂ of the transitions between bands has local peaks of 20 at 1.5 eV and 4.3 at 5.3 eV. It is already over 1 at 0.3 eV, the lowest energy that is looked at, so no onset is given.", "At 633 nm, by axis, ε is −8.9 + 15i along a, 3.1 + 7.5i along b and 7.8 + 15i along c. Depending on the polarisation, it reflects 63% along a, 32% along b and 43% along c, a contrast of 32 points by the unrounded values.", "Between 0.5 and 5 eV, a small sphere of it in water absorbs with its most prominent peak at 3.99 eV, where its cross-section for each volume is 74 μm² per μm³ and ε is −1.4 + 2.8i for the polarisation that absorbs most. The sphere's plasmon needs ε₁ near −3.5 and a small ε₂.", "From 0.3 eV, the lowest energy that is looked at, to 1.07 eV the crystal is hyperbolic: ε₁ is negative for one polarisation and positive for another, and in both larger in size than ε₂. The loss matters least at 0.84 eV, where ε is 18 + 1.5i along a, −12 + 2.8i along b and 14 + 0.48i along c. Its upper end is set by the negative ε₁, and just beyond it ε is −1.2 + 1.3i along b.", "The remaining notes are on the crystal's structure and ground state.", "The ground state's bands, in r²SCAN, touch or overlap only slightly, and that functional can close a real gap."]}, "run_times": {"this_property": ["r²SCAN single point with independent-particle optics (8 atoms, 384 k-points, 192-point k-mesh for the optics, 110 bands, k·p interpolation between the k-points): 83 s on 4 vCPUs (AMD EPYC)."]}}